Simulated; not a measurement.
{"formula": "CdMnGeCl6", "space_group": "P4_2nm", "property": "Bader charges", "method": {"name": "r²SCAN+U+rVV10 (U = 1.7 eV on Mn), with Bader's analysis of the density", "program": "our DFT code", "known_error": "In our tests on over 100 crystals, our DFT code's and VASP's mean charges of an element differed by 0.01 e in the median, and by about 0.3 e at most, in perchlorates, where our DFT code's match a calculation with all the electrons."}, "notes": ["A Bader charge is not an oxidation state: in a salt it's usually smaller, and in an alloy it also counts how the atoms share the space.", "Our own script averages the atoms' charges, and gives any maximum of the density on a bond between two like atoms of a non-metal or metalloid to those atoms.", "The remaining notes are on the crystal's structure and ground state.", "In our tests on five chlorides and bromides, the gap in r²SCAN with a U was up to 1.5 eV too narrow.", "r²SCAN+U+rVV10 can choose the wrong magnetic order, or give one to a crystal that really has none."], "values": {"mean_charges_e": {"Cd": 1.24, "Mn": 1.47, "Ge": 1.22, "Cl": -0.66}, "mean_basin_volumes_Å3": {"Cd": 15.9, "Mn": 11.4, "Ge": 16.3, "Cl": 29.4}}, "structure": {"cell": {"a": 6.134, "c": 11.694}, "sites": [["Cd", "2a", 0, 0, 0], ["Mn", "2a", 0, 0, 0.3339], ["Ge", "2a", 0, 0, 0.667], ["Cl", "4c", 0.1937, 0.1937, 0.1718], ["Cl", "4c", 0.1961, 0.1961, 0.4941], ["Cl", "4c", 0.2056, 0.2056, 0.8358]], "relaxed_in": "r²SCAN+U+rVV10 (U = 1.7 eV on Mn)", "starting_structure": "a calculated one from the Alexandria database"}, "ground_state": {"method": "r²SCAN+U+rVV10", "program": "our DFT code", "energy_above_hull_meV_per_atom": 48, "magnetic_order": "antiferromagnetic"}, "run_times": {"this_property": ["Our DFT code, r²SCAN+U+rVV10 single point with Bader charges (36 atoms, 64 k-points, spin-polarised): 3.5 min on 16 vCPUs (Intel Xeon)."]}}